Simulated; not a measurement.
{"formula": "Pd5PtIn2", "space_group": "Pbam", "property": "plasma frequency and Fermi velocity", "method": {"name": "r²SCAN", "program": "The DFT code and BoltzTraP2 26.3.1", "known_error": "In our tests on 28 metals, its plasma frequencies missed the measured ones by 13% in the median and were mostly too high, most of all in the magnets Fe and FeSn, at 1.7 and 2.6 times the measured."}, "notes": ["BoltzTraP2 interpolated the bands from 13530 irreducible k-points. The sums over the Fermi surface are at 300 K, without spin–orbit coupling. The plasma frequency is Drude's, unscreened. All electrons are taken to have one mean free path λ, which isn't calculated. Correlations that make electrons heavier are left out."], "values": {"plasma_frequency_eV": 4.57, "rms_fermi_velocity_1e5_m_per_s": 4.17, "resistivity_times_mean_free_path_1e-16_ohm_m2": 11.6, "lowest_plasma_frequency_eV": 4.47, "highest_plasma_frequency_eV": 4.69, "resistivity_times_mean_free_path_along_best_axis_1e-16_ohm_m2": 11.3, "resistivity_times_mean_free_path_along_worst_axis_1e-16_ohm_m2": 11.9}, "structure": {"cell": {"a": 5.649, "b": 11.304, "c": 4.013}, "sites": [["Pd", "2a", 0, 0, 0], ["Pd", "4g", 0.0057, 0.2507, 0], ["Pd", "4h", 0.2459, 0.6249, 0.5], ["Pt", "2c", 0, 0.5, 0], ["In", "4h", 0.2447, 0.8745, 0.5]], "relaxed_in": "r²SCAN", "starting_structure": "a calculated one from the Alexandria database"}, "ground_state": {"method": "r²SCAN", "program": "dft", "energy_above_hull_meV_per_atom": 23, "magnetic_order": "none"}, "notes_on_the_results": {"notes": ["The plasma frequency is 4.69 eV along a, 4.56 along c and 4.47 along b, with a root mean square of 4.57. On their own k-mesh, these sums have 0.74 states per eV and atom at the Fermi level.", "The resistivity times λ is 11.3 × 10⁻¹⁶ Ω m² along a, 11.7 along c and 11.9 along b, with a harmonic mean of 11.6."]}, "run_times": {"this_property": ["r²SCAN single point with band energies, 46 runs (16 atoms, 180 k-points): from 22 s (bands at 64 k-points) to 2.6 min (bands at 644 k-points) on 16 vCPUs (Intel Xeon), summing to 44 min.", "BoltzTraP2, band interpolation and Boltzmann transport, 5 runs (16 atoms, 11 bands): from 7 s (64 irreducible k-points) to 41 s (2,508 irreducible k-points) on 4 vCPUs, summing to 78 s.", "BoltzTraP2, band interpolation and Boltzmann transport, 2 runs (16 atoms, 11 bands): 2.2 min (6,463 irreducible k-points) and 11 min (13,530 irreducible k-points) on 32 vCPUs (Intel Xeon).", "Together these used 19 vCPU-hours."]}}